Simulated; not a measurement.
{"formula": "TaNbMo14", "space_group": "Cmmm", "property": "electric field gradients and quadrupole couplings", "method": {"name": "r²SCAN", "program": "dft", "known_error": "In our tests on 74 crystals, 83 quadrupole couplings of various elements lay typically 10% from the measured ones, and within 25% four times in five, though small ones can be far off."}, "notes": ["The gradients are for atoms at rest. Vzz is the tensor's principal value of largest size. A coupling is the size of eQVzz/h, for the isotope's tabulated quadrupole moment Q (Stone, IAEA, INDC(NDS)-0833, 2021). A site's number counts its element's sites in the structure's order.", "Spin–orbit coupling is left out, which can move the gradients at and beside Ta. In our tests it moved some heavy elements' by next to nothing, and Bi's in Bi₂Se₃ by over half."], "caution": "Some of these results are doubtful; see the notes after them.", "structure": {"cell": {"a": 6.332, "b": 8.959, "c": 8.965}, "sites": [["Ta", "2a", 0, 0, 0], ["Nb", "2b", 0.5, 0, 0], ["Mo", "2c", 0.5, 0, 0.5], ["Mo", "2d", 0, 0, 0.5], ["Mo", "4e", 0.25, 0.25, 0], ["Mo", "4f", 0.25, 0.25, 0.5], ["Mo", "8n", 0, 0.2494, 0.2517], ["Mo", "8o", 0.2502, 0, 0.2549]], "relaxed_in": "r²SCAN", "starting_structure": "a calculated one from the Alexandria database"}, "values": {"sites": {"Ta": {"Vzz_1e21_V_per_m2": -2.62, "asymmetry": 0.1, "isotope": "181Ta", "quadrupole_coupling_size_MHz": 200, "highest_NQR_line_MHz": 42.9}, "Nb": {"Vzz_1e21_V_per_m2": -1.24, "asymmetry": 0.12, "Vzz_axis": "along a", "isotope": "93Nb", "quadrupole_coupling_size_MHz": 9.63, "highest_NQR_line_MHz": 1.6}, "Mo1": {"Vzz_1e21_V_per_m2": null}, "Mo2": {"Vzz_1e21_V_per_m2": null}, "Mo3": {"Vzz_1e21_V_per_m2": 1.8, "asymmetry": 0.53, "isotope": "95Mo", "quadrupole_coupling_size_MHz": 0.959, "highest_NQR_line_MHz": 0.274}, "Mo4": {"Vzz_1e21_V_per_m2": -0.52, "asymmetry": 0.82, "isotope": "95Mo", "quadrupole_coupling_size_MHz": 0.278, "highest_NQR_line_MHz": 0.076}, "Mo5": {"Vzz_1e21_V_per_m2": 0.81, "asymmetry": 0.22, "isotope": "95Mo", "quadrupole_coupling_size_MHz": 0.43, "highest_NQR_line_MHz": 0.128}, "Mo6": {"Vzz_1e21_V_per_m2": 0.8, "asymmetry": 0.5, "isotope": "95Mo", "quadrupole_coupling_size_MHz": 0.426, "highest_NQR_line_MHz": 0.122}}}, "ground_state": {"method": "r²SCAN", "program": "dft", "energy_above_hull_meV_per_atom": 1, "magnetic_order": "none"}, "notes_on_the_results": {"notes": ["In 10²¹ V/m², Vzz comes out as −0.15 (asymmetry 0.01) at Mo1 and +0.2 (asymmetry 0.43) at Mo2. That isn't given as a value, since it changes much with the k-points.", "At Nb, a coarser mesh of k-points changes the gradient by 9%.", "By Löwdin's projections, Nb's d orbitals hold 4.28 electrons, and dxy + dx²−y² − (dxz + dyz)/2 − dz² is 0.00, with z along the axis of Vzz. These counts move charge from anions to cations, so they compare only between sites with like neighbours, and to about 0.03 electron. A positive imbalance makes Vzz more positive, but uneven p orbitals, which aren't counted, often outweigh it.", "At Ta, Mo3, Mo4, Mo5 and Mo6, a coarser mesh of k-points may change the gradient by up to a quarter, or by 0.04 × 10²¹ V/m² where it is small.", "Where the asymmetry is near 1, Vzz's sign and axis say little."]}, "run_times": {"this_property": ["r²SCAN single point with electric field gradients, 2 runs (16 atoms): 29 s (768 k-points) and 30 s (360 k-points) on 16 vCPUs (Intel Xeon).", "r²SCAN single point (16 atoms, 864 k-points): 37 s on 16 vCPUs (AMD EPYC).", "Together these used 26 vCPU-minutes."]}}